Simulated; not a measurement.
{"material": "amorphous Hf₆₄Si₂₄Ta₁₂ oxide", "family": "amorphous high-κ oxides", "design": {"base": "Hf", "second": "Ta", "second_percent": 12, "third": "Si", "third_percent": 24, "fourth": null, "fourth_percent": 0, "nitrogen": 0}, "nominal_atomic_percent": {"Hf": 20.92, "O": 67.32, "Si": 7.84, "Ta": 3.92}, "method": "One cell of this glass, which learned potentials quenched from the melt and DFT then relaxed. One cell's values scatter about the glass's. Springs kept the hot anions from pairing. So fast a quench leaves more disorder than a real glass has, and the composition may really crystallise or unmix. VASP then calculated the cells in r²SCAN+rVV10 at one k-point, without spin. A cell counts as relaxed if no force is over 0.15 eV/Å. A learned potential proposes how the ions follow a strain or a field, and directions in which it slides are pinned. That can leave one cell's modulus a fifth too high. The moduli are Voigt's averages, an upper bound. Neighbours are counted within 1.32 times the cation's usual distance to its three nearest anions, and their means are over the cations. The mean bond length averages each kind of bond's median. The formation energy is from the elements' crystals and molecules, whose runs had their own cutoff and k-meshes, with no correction. The electrons' responses are plain r²SCAN's. The spectrum is of independent electrons on a finer mesh, with the empty bands raised by HSE06's shift. Tauc's line is fitted where α is 30,000 to 200,000 per cm, and no gap is given where it ends well below the cells' lowest transitions. The index is at 633 nm, from ε∞ in a finite field, with that spectrum's dispersion.", "check_against_measurements": {"summary": "Against measurements on dense films and bulk glasses of oxides and oxynitrides, this method's mean error, and its root-mean-square error in a change, were: density 1% low and 5% (45 cases); Young's modulus 18% low and 21% (29 cases); index 1% high and 3% (34 cases); dielectric constant κ 3% low and 37% (76 cases); Tauc gap 13% low and 23% (31 cases, and 1 with no value). Over amorphous materials of all sorts, they were 1% high and 2% for 50 bond lengths, and 1% high and 13% for 53 coordination numbers. No formation energy or thermal conductivity was compared.", "properties": {"density": {"bar": "met", "least_change_taken_as_resolved": "12%"}, "Young's modulus": {"bar": "missed, with an error in a change of 21% (23% among films), against a bar of 11% and 64% for predicting no change", "least_change_taken_as_resolved": "26%"}, "refractive index": {"bar": "missed, with an error in a change of 4.1% among films, against a bar of 3.5% and 19% for predicting no change", "least_change_taken_as_resolved": "7%"}, "dielectric constant κ": {"bar": "missed, with an error in a change of 37% (45% among films), against a bar of 15% and 90% for predicting no change", "least_change_taken_as_resolved": "57%"}, "Tauc gap": {"bar": "missed, with an error in a change of 23%, against a bar of 9% and 39% for predicting no change", "least_change_taken_as_resolved": "26%"}, "mean bond length": {"bar": "missed, with an error in a change of 2.7% among films, against a bar of 2% and 22% for predicting no change", "least_change_taken_as_resolved": "4%"}, "mean coordination number": {"bar": "missed, with an error in a change of 13% (15% among films), against a bar of 10% and 69% for predicting no change", "least_change_taken_as_resolved": "17%"}}}, "atoms_in_the_cell": {"Hf": 21, "O": 68, "Si": 8, "Ta": 4}, "density_g_per_cm3": 7.712, "youngs_modulus_gpa": 136.97, "mean_coordination": 5.545, "mean_bond_length_angstrom": 1.999, "formation_energy_ev_per_atom": -3.446, "static_dielectric_constant": 14.493, "refractive_index": 1.981, "tauc_gap_ev": 5.35, "bulk_modulus_gpa": 101.243, "shear_modulus_gpa": 53.734, "electronic_dielectric_constant": 3.815, "hse06_gap_between_levels_at_gamma_ev": 5.404, "failures": [], "structure_from_the_learned_potential": {"cubic_cell_side_angstrom": 10.787, "positions_angstrom": {"Hf": [[4.496, 9.033, 0.045], [3.416, 8.647, 3.756], [1.964, 2.754, 6.497], [5.042, 4.084, 6.896], [6.738, 4.185, 3.935], [10.462, 6.713, 6.247], [3.274, 3.451, 9.814], [5.637, 7.247, 5.837], [6.906, 9.579, 2.88], [5.664, 1.584, 1.495], [3.043, 6.925, 8.272], [0.835, 5.303, 10.514], [10.668, 9.101, 9.302], [0.297, 4.713, 3.268], [8.727, 10.032, 6.401], [10.525, 2.121, 9.498], [1.918, 1.106, 3.164], [10.271, 8.518, 3.462], [9.5, 3.273, 6.338], [1.547, 7.951, 1.231], [4.671, 1.167, 4.679]], "O": [[2.205, 5.243, 8.94], [8.375, 3.498, 4.744], [3.54, 8.204, 1.756], [3.501, 3.013, 7.78], [8.838, 2.36, 8.289], [2.992, 1.464, 9.965], [4.186, 10.114, 8.822], [6.946, 1.148, 9.848], [9.306, 2.136, 0.294], [1.793, 8.654, 8.052], [7.374, 5.886, 8.784], [6.329, 5.384, 5.561], [5.496, 2.907, 5.142], [3.469, 10.607, 3.425], [2.575, 9.36, 5.499], [0.886, 7.361, 10.133], [4.733, 0.129, 6.449], [10.71, 8.971, 1.522], [2.285, 5.347, 3.555], [8.974, 9.911, 10.033], [8.677, 6.967, 10.757], [8.596, 10.197, 4.05], [4.556, 3.114, 0.652], [6.125, 0.617, 3.382], [1.947, 0.798, 7.228], [6.156, 8.303, 1.388], [4.511, 6.056, 7.159], [3.237, 4.316, 5.697], [1.119, 3.273, 10.284], [9.764, 8.454, 5.528], [0.4, 3.614, 5.139], [6.447, 2.871, 7.663], [1.683, 6.361, 6.159], [7.026, 8.585, 6.691], [9.67, 7.399, 8.291], [0.639, 0.3, 9.738], [6.434, 9.43, 9.68], [8.391, 8.133, 2.636], [7.474, 5.705, 2.827], [9.88, 5.031, 9.555], [7.344, 10.736, 1.203], [9.705, 4.104, 1.978], [7.233, 3.621, 10.045], [4.044, 7.382, 9.813], [9.456, 1.121, 5.616], [4.725, 0.046, 0.849], [1.489, 8.136, 3.353], [2.708, 1.721, 4.97], [1.672, 3.122, 2.684], [10.373, 6.413, 4.201], [4.494, 8.441, 7.093], [0.679, 6.069, 1.609], [6.231, 5.774, 0.366], [10.143, 10.013, 7.652], [0.303, 10.719, 3.864], [0.348, 2.875, 7.655], [4.089, 2.139, 2.799], [2.81, 4.846, 0.65], [7.3, 2.867, 2.102], [9.537, 1.704, 2.867], [9.394, 5.202, 6.743], [4.908, 4.742, 3.004], [7.258, 0.194, 7.396], [3.875, 6.868, 4.773], [4.994, 4.557, 9.102], [2.401, 9.546, 10.694], [5.605, 8.634, 4.182], [1.592, 0.76, 1.311]], "Si": [[2.058, 0.362, 10.631], [7.336, 2.447, 8.916], [7.535, 10.477, 10.39], [8.903, 6.282, 9.25], [6.394, 4.979, 9.77], [9.652, 0.686, 4.062], [8.905, 2.726, 1.742], [2.754, 5.72, 5.067]], "Ta": [[5.812, 9.831, 7.766], [3.463, 3.962, 2.212], [2.871, 10.024, 7.184], [7.417, 6.854, 1.399]]}}, "structure_relaxed_by_dft": {"cubic_cell_side_angstrom": 10.759, "positions_angstrom": {"Hf": [[4.502, 8.979, 0.051], [3.424, 8.628, 3.744], [1.957, 2.761, 6.476], [5.034, 4.084, 6.87], [6.723, 4.174, 3.927], [10.422, 6.708, 6.23], [3.266, 3.431, 9.773], [5.619, 7.233, 5.836], [6.888, 9.564, 2.881], [5.646, 1.576, 1.478], [2.998, 6.889, 8.251], [0.815, 5.253, 10.497], [10.653, 9.06, 9.313], [0.27, 4.699, 3.264], [8.715, 10.018, 6.402], [10.506, 2.08, 9.458], [1.903, 1.112, 3.159], [10.258, 8.512, 3.446], [9.472, 3.268, 6.338], [1.566, 7.896, 1.231], [4.65, 1.162, 4.668]], "O": [[2.185, 5.191, 8.904], [8.385, 3.508, 4.709], [3.555, 8.158, 1.759], [3.503, 2.991, 7.749], [8.814, 2.347, 8.268], [3.005, 1.443, 9.918], [4.162, 10.081, 8.806], [6.899, 1.157, 9.837], [9.268, 2.096, 0.271], [1.755, 8.63, 8.04], [7.339, 5.885, 8.748], [6.317, 5.371, 5.551], [5.492, 2.894, 5.125], [3.456, 10.584, 3.412], [2.571, 9.33, 5.486], [0.919, 7.299, 10.091], [4.713, 0.133, 6.437], [10.699, 8.932, 1.482], [2.252, 5.343, 3.547], [8.954, 9.905, 10.02], [8.676, 6.946, 10.718], [8.557, 10.188, 4.051], [4.538, 3.108, 0.641], [6.104, 0.624, 3.371], [1.919, 0.798, 7.195], [6.151, 8.29, 1.388], [4.486, 6.047, 7.142], [3.234, 4.31, 5.673], [1.118, 3.23, 10.265], [9.753, 8.457, 5.513], [0.402, 3.613, 5.135], [6.431, 2.866, 7.638], [1.678, 6.353, 6.157], [7.013, 8.574, 6.673], [9.648, 7.383, 8.264], [0.659, 0.272, 9.717], [6.418, 9.403, 9.663], [8.383, 8.131, 2.623], [7.478, 5.691, 2.833], [9.845, 4.995, 9.508], [7.318, 10.724, 1.213], [9.686, 4.099, 1.916], [7.215, 3.628, 10.023], [4.033, 7.347, 9.778], [9.445, 1.135, 5.611], [4.707, 0.032, 0.839], [1.496, 8.118, 3.337], [2.703, 1.731, 4.951], [1.66, 3.125, 2.678], [10.34, 6.405, 4.193], [4.472, 8.423, 7.08], [0.667, 6.038, 1.614], [6.205, 5.778, 0.376], [10.11, 10.001, 7.673], [0.293, 10.681, 3.846], [0.348, 2.876, 7.645], [4.074, 2.144, 2.788], [2.793, 4.844, 0.636], [7.278, 2.856, 2.089], [9.526, 1.716, 2.856], [9.348, 5.197, 6.732], [4.888, 4.741, 3.019], [7.245, 0.209, 7.395], [3.87, 6.851, 4.762], [4.972, 4.552, 9.074], [2.407, 9.494, 10.676], [5.586, 8.627, 4.184], [1.614, 0.752, 1.307]], "Si": [[2.079, 0.341, 10.602], [7.314, 2.446, 8.898], [7.512, 10.461, 10.371], [8.877, 6.257, 9.207], [6.365, 4.983, 9.75], [9.618, 0.695, 4.053], [8.88, 2.715, 1.711], [2.742, 5.714, 5.054]], "Ta": [[5.794, 9.811, 7.749], [3.449, 3.961, 2.205], [2.849, 9.993, 7.176], [7.421, 6.841, 1.397]]}}, "run_times": ["melt and quench on the learned potential PET-MAD-S 1.6 (with VASP's single points, to correct its pressure), 6 runs (98 to 101 atoms): 4,607 to 9,638 s each on 4 vCPUs (AMD EPYC, Intel Xeon).", "r²SCAN+rVV10 relaxation in VASP, 6 runs (98 to 101 atoms): 383 to 902 s each on 16 vCPUs (AMD EPYC).", "r²SCAN response to a field in VASP, 4 runs (101 atoms): 1,234 to 3,467 s each on 16 vCPUs (AMD EPYC).", "r²SCAN+rVV10 force constants in VASP, 4 runs (101 atoms): 511 to 986 s each on 16 vCPUs (AMD EPYC, Intel Xeon).", "r²SCAN+rVV10 elastic constants in VASP, 5 runs (101 atoms): 902 to 1,671 s each on 16 vCPUs (AMD EPYC).", "HSE06 levels in VASP, 4 runs (101 atoms): 124 to 239 s each on 16 vCPUs (AMD EPYC, Intel Xeon).", "r²SCAN optical spectrum in VASP, 4 runs (101 atoms): 418 to 1,543 s each on 16 vCPUs (AMD EPYC, Intel Xeon).", "r²SCAN+rVV10 elastic constants in VASP, with no result: 1,369 s on 16 vCPUs (AMD EPYC)."]}